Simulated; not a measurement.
{"formula": "CaSn3S4", "space_group": "Pm", "property": "Mössbauer parameters", "of": {"nucleus": "119Sn"}, "method": {"name": "r²SCAN+rVV10", "program": "dft", "known_error": "In our tests its isomer shifts missed 27 measured ones by 0.12 mm/s on average, and its splittings were typically a quarter off, and too large for tin(II)."}, "notes": ["The parameters are for atoms at rest. Velocities are for the γ ray of 23.87 keV. The splitting has the sign of eQVzz, for the excited level's tabulated quadrupole moment Q of −132 mb (Stone, IAEA, INDC(NDS)-0833, 2021). A site's number counts its element's sites in the structure's order.", "The isomer shift is against CaSnO₃ or SnO₂, from the density at the nucleus by a straight line that is fitted to the measured shifts of 27 sites. How well it ranks similar crystals hasn't been tested.", "Spin–orbit coupling is left out, which can move the gradients at and beside Sn. In our tests it moved some heavy elements' by next to nothing, and Bi's in Bi₂Se₃ by over half."], "caution": "The crystal's structure or ground state is in some doubt; see the notes after the results.", "values": {"sites": {"Sn1": {"isomer_shift_mm_per_s": 3.57, "quadrupole_splitting_mm_per_s": -1.2, "Vzz_1e21_V_per_m2": 13.9, "asymmetry": 0.53, "Vzz_axis": "at 84° to its shortest bond (to S)"}, "Sn2": {"isomer_shift_mm_per_s": 3.25, "quadrupole_splitting_mm_per_s": 0.92, "Vzz_1e21_V_per_m2": -10.8, "asymmetry": 0.34, "Vzz_axis": "at 42° to its shortest bond (to S)"}, "Sn3": {"isomer_shift_mm_per_s": 3.51, "quadrupole_splitting_mm_per_s": 0.65, "Vzz_1e21_V_per_m2": -7.82, "asymmetry": 0.03, "Vzz_axis": "at 36° to its shortest bond (to S)"}}, "mean_isomer_shift_mm_per_s": 3.44}, "structure": {"cell": {"a": 4.204, "b": 4.015, "c": 11.444, "beta": 95.91}, "sites": [["Ca", "1a", 0, 0, 0], ["Sn", "1a", 0.1316, 0, 0.5137], ["Sn", "1b", 0.4754, 0.5, 0.745], ["Sn", "1b", 0.6082, 0.5, 0.2507], ["S", "1a", 0.1772, 0, 0.2558], ["S", "1a", 0.8878, 0, 0.7561], ["S", "1b", 0.4915, 0.5, 0.9761], ["S", "1b", 0.7225, 0.5, 0.4786]], "relaxed_in": "r²SCAN+rVV10", "starting_structure": "a calculated one from the Open Quantum Materials Database"}, "ground_state": {"method": "r²SCAN+rVV10", "program": "dft", "energy_above_hull_meV_per_atom": 56, "magnetic_order": "none"}, "notes_on_the_results": {"notes": ["By Löwdin's projections, Sn1's valence shell holds 1.83 s and 1.70 p electrons, of which the p orbital along the axis of Vzz holds 0.50 electrons, and the two across it 0.60 each on average; Sn2's valence shell holds 1.74 s and 1.82 p electrons, of which the p orbital along the axis of Vzz holds 0.70 electrons, and the two across it 0.56 each on average; Sn3's valence shell holds 1.81 s and 1.78 p electrons, of which the p orbital along the axis of Vzz holds 0.65 electrons, and the two across it 0.56 each on average. These counts move charge from anions to cations, so they compare only between sites with like neighbours, and to about 0.03 electron. In our tests an imbalance of under 0.2 electron followed the gradient poorly. In a few test crystals an s electron was worth about +3.6 mm/s of shift, and a p electron −0.4.", "The remaining notes are on the crystal's structure and ground state.", "At its size, the gap in r²SCAN+rVV10 is typically 20 to 40% too narrow, by our tests, and can be under half the real one."]}, "run_times": {"this_property": ["r²SCAN+rVV10 single point with electric field gradients (8 atoms, 196 k-points): 27 s on 4 vCPUs (AMD EPYC).", "r²SCAN+rVV10 single point (8 atoms, 196 k-points): 21 s on 4 vCPUs (AMD EPYC).", "Together these used 3.2 vCPU-minutes."]}}